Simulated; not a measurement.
{"formula": "Zr9Pd11", "space_group": "I4/m", "property": "electric field gradients and quadrupole couplings", "method": {"name": "r²SCAN", "program": "our DFT code", "known_error": "In our tests on 74 crystals, 83 quadrupole couplings of various elements lay typically 10% from the measured ones, and within 25% four times in five, though small ones can be far off."}, "notes": ["The gradients are for atoms at rest. Vzz is the tensor's principal value of largest size. A coupling is the size of eQVzz/h, for the isotope's tabulated quadrupole moment Q (Stone, IAEA, INDC(NDS)-0833, 2021). A site's number counts its element's sites in the structure's order."], "caution": "Some of these results are doubtful; see the notes after them.", "structure": {"cell": {"a": 10.397, "c": 6.811}, "sites": [["Zr", "2a", 0, 0, 0], ["Zr", "8h", 0.0939, 0.3082, 0], ["Zr", "8h", 0.2452, 0.5835, 0], ["Pd", "2b", 0, 0, 0.5], ["Pd", "4d", 0, 0.5, 0.25], ["Pd", "16i", 0.1146, 0.7741, 0.2102]], "relaxed_in": "r²SCAN", "starting_structure": "a calculated one from the Materials Project"}, "values": {"sites": {"Zr1": {"Vzz_1e21_V_per_m2": 4.78, "asymmetry": 0.0, "isotope": "91Zr", "quadrupole_coupling_size_MHz": 20.3, "highest_NQR_line_MHz": 6.1}, "Zr2": {"Vzz_1e21_V_per_m2": 0.97, "asymmetry": 0.16, "isotope": "91Zr", "quadrupole_coupling_size_MHz": 4.15, "highest_NQR_line_MHz": 1.24}, "Zr3": {"Vzz_1e21_V_per_m2": -2.89, "asymmetry": 0.88, "isotope": "91Zr", "quadrupole_coupling_size_MHz": 12.3, "highest_NQR_line_MHz": 3.32}, "Pd1": {"Vzz_1e21_V_per_m2": -10.5, "asymmetry": 0.0, "Vzz_axis": "along c", "isotope": "105Pd", "quadrupole_coupling_size_MHz": 167, "highest_NQR_line_MHz": 50.1}, "Pd2": {"Vzz_1e21_V_per_m2": 4.21, "asymmetry": 0.0, "Vzz_axis": "along c", "isotope": "105Pd", "quadrupole_coupling_size_MHz": 67.1, "highest_NQR_line_MHz": 20.1}, "Pd3": {"Vzz_1e21_V_per_m2": -6.06, "asymmetry": 0.85, "Vzz_axis": "at 61° to its shortest bond (to Zr)", "isotope": "105Pd", "quadrupole_coupling_size_MHz": 96.7, "highest_NQR_line_MHz": 26.2}}}, "ground_state": {"method": "r²SCAN", "program": "our DFT code", "energy_above_hull_meV_per_atom": 59, "magnetic_order": "none"}, "notes_on_the_results": {"notes": ["By Löwdin's projections, Pd1's d orbitals hold 9.28 electrons, and dxy + dx²−y² − (dxz + dyz)/2 − dz² is −0.07, with z along the axis of Vzz; Pd2's d orbitals hold 9.22 electrons, and dxy + dx²−y² − (dxz + dyz)/2 − dz² is −0.02, with z along the axis of Vzz; Pd3's d orbitals hold 9.20 electrons, and dxy + dx²−y² − (dxz + dyz)/2 − dz² is +0.01, with z along the axis of Vzz. These counts move charge from anions to cations, so they compare only between sites with like neighbours, and to about 0.03 electron. A positive imbalance makes Vzz more positive, but uneven p orbitals, which aren't counted, often outweigh it.", "The gradient at Pd1, Pd2 and Pd3 is what is left of large parts that cancel. In our repeats of gradients over 0.3 × 10²¹ V/m² that passed our other checks, our DFT code's and VASP's sizes differed by over a quarter at 3 of 36 sites of Pd and 12 of 55 of Pt.", "At Zr1, Zr2 and Zr3, a coarser mesh of k-points may change the gradient by up to a quarter, or by 0.04 × 10²¹ V/m² where it is small.", "Where the asymmetry is near 1, Vzz's sign and axis say little."]}, "run_times": {"this_property": ["Our DFT code, r²SCAN single point with electric field gradients, 2 runs (20 atoms): 9 s (256 k-points) and 14 s (500 k-points) on 16 vCPUs (AMD EPYC).", "Our DFT code, r²SCAN single point (20 atoms, 256 k-points): 29 s on 16 vCPUs (Intel Xeon).", "Together these used 14 vCPU-minutes."]}}